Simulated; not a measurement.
{"formula": "PbO", "space_group": "P4/nmm", "property": "point defect", "of": {"defect": "La on Pb's site"}, "method": {"name": "HSE06 supercell at one k-point, with the atoms relaxed from where r²SCAN+rVV10 left them after a search in PBEsol, and corrected for its size, with r²SCAN+rVV10's changes of energy in a larger supercell of 100 atoms", "program": "VASP 6.6.1, with our DFT code for the band gap and the permittivities, and pydefect 0.10.1 for the correction", "known_error": "Twenty donors' levels were 0.13 eV from measured ones on average, but the eight deeper than 0.1 eV were 0.3 off and the worst 1.2; those tests had no larger supercell and no relaxation in the hybrid."}, "notes": ["Charges from +1 to −1 were calculated, in a supercell of 48 atoms whose images lie 10.2 Å apart. There, at one mean-value k-point, away from Γ, VASP relaxed seven defect structures with PBEsol, and then, with r²SCAN+rVV10, the best at each charge that the defect held. A relaxation stops, often at its first step in the second functional, once it is predicted to gain under 4 meV more in the first or 8 meV in the second, and that gain is counted. One that runs out of steps may have up to 50 meV left. The size correction (after Kumagai and Oba) uses a static permittivity of 8.5 to 19.5 by axis.", "Only the nearest neighbours are listed, so longer bonds may be left out.", "A shallow level's depth isn't the hybrid's own, since the model takes its mass and permittivity from the study in r²SCAN.", "The remaining notes are on the crystal's structure and ground state.", "The gap in r²SCAN+rVV10 is typically 20 to 30% too narrow, by our tests."], "values": {"host_band_gap_eV": 1.96, "stable_charges": [1, 0], "further_charges_may_be_stable": true, "transition_levels": [{"charges": "+1/0", "above_valence_band_eV": 1.94, "below_conduction_band_eV": 0.02, "kind": "shallow donor"}]}, "structure": {"origin_choice": 2, "cell": {"a": 3.979, "c": 5.012}, "sites": [["Pb", "2c", 0.25, 0.25, 0.2363], ["O", "2a", 0.75, 0.25, 0]], "relaxed_in": "r²SCAN+rVV10", "starting_structure": "a measured one from the Crystallography Open Database"}, "ground_state": {"method": "r²SCAN+rVV10", "program": "our DFT code", "energy_above_hull_meV_per_atom": 0, "magnetic_order": "none"}, "notes_on_the_results": {"notes": ["VASP then relaxed the perfect cell and three of the defect's structures in HSE06, on the same lattice but without dispersion forces. The perfect cell's atoms moved by up to 0.02 Å, which gained 0.07 eV, and the defect's structures were given the same moves beforehand. The valence-band top is the perfect cell's highest level, moved by r²SCAN's step from its k-point to the true top. The gap of 1.96 eV is HSE06's by our DFT code on r²SCAN's structure, plus the 0.07 eV by which relaxing widened it at the cell's k-point. These values leave out spin–orbit coupling, which narrows the ground state's gap by 0.05 eV.", "With r²SCAN+rVV10, VASP also relaxed the states that are stable or nearly so in a larger supercell, of 100 atoms whose images lie 12.9 Å apart, and corrected them likewise. That changed their energies by −0.01 eV at +1. HSE06 wasn't run in that cell, and its energies at those charges are given the same changes.", "As the Fermi level rises through the gap, the defect's charge goes from +1 to 0. (+1/0) is shallow: no deeper state of its electron was found, and a hydrogen-like model with a calculated band mass of 0.34 free-electron masses binds it by roughly 0.021 eV. No negative state was found to be stable in the gap.", "Counting from the valence-band top, the study from r²SCAN+rVV10's energies, in HSE06's gap of 1.89 eV on r²SCAN's structure, has (+1/0) shallow, about 0.021 eV from the conduction-band bottom by a hydrogen-like model.", "At a charge of +1, it has 4 O at 2.28 Å, where Pb had 4 O at 2.31 Å.", "The defect's own relaxation in HSE06 gained 0.01 eV at +1 and 0.01 eV at 0.", "Where La has a partly filled d or f shell, its levels are less sure, since its starting structures and spins come from semilocal functionals, and a hybrid too can misplace such a shell. At a charge of −1 the extra electrons spread widely from each of the search's usual starting structures that settled in PBEsol, whose conduction band lies too low. So two distorted starting structures were relaxed again at a k-point where that band lies 0.38 eV higher. None gave a settled structure with those electrons localised in the gap. A DX centre isn't ruled out."]}, "run_times": {"this_property": ["Our DFT code, r²SCAN single point, 2 runs (4 atoms): 4 s (108 k-points) and 4 s (490 k-points) on 4 vCPUs (Intel Xeon).", "Our DFT code, r²SCAN single point with band energies, 3 runs (4 atoms): from 3 s (108 k-points, bands at 89 k-points) to 5 s (216 k-points, bands at 4 k-points) on 4 vCPUs, summing to 12 s.", "Our DFT code, HSE06 single point with band energies (4 atoms, 108 k-points, bands at 1 k-point): 11 s on 16 vCPUs (AMD EPYC).", "Our DFT code, r²SCAN DFPT Γ-point phonons, permittivity and Born charges with their ground state (4 atoms, 192 k-points, further k-points of its own for the field's response): 22 s on 4 vCPUs (AMD EPYC).", "pydefect, finite-size charge corrections, 8 runs: 2 to 3 s each on 4 vCPUs, summing to 22 s.", "Its runs, timed or not, include those on the perfect crystal, and the semilocal search for the defect's structures."]}}